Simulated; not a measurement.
{"formula": "Y2IrSn", "space_group": "P2_1/m", "property": "Mössbauer parameters", "of": {"nucleus": "193Ir"}, "method": {"name": "r²SCAN", "program": "dft", "known_error": "These runs use's own PAW data, which differ from the ground state's."}, "notes": ["Spin–orbit coupling is left out, which can move the gradients at and beside Ir and Sn. In our tests it moved some heavy elements' by next to nothing, and Bi's in Bi₂Se₃ by over half."], "values": {"sites": {"Ir": {"isomer_shift_mm_per_s": 2.07, "quadrupole_splitting_mm_per_s": -6.28, "Vzz_1e21_V_per_m2": -38.0, "asymmetry": 0.67, "Vzz_axis": "towards a neighbouring Y"}}}, "structure": {"cell": {"a": 6.219, "b": 3.942, "c": 8.659, "beta": 109.74}, "sites": [["Y", "2e", 0.1715, 0.25, 0.3921], ["Y", "2e", 0.7492, 0.25, 0.9555], ["Ir", "2e", 0.1168, 0.25, 0.796], ["Sn", "2e", 0.6261, 0.25, 0.295]], "relaxed_in": "r²SCAN", "starting_structure": "a calculated one from the Alexandria database"}, "ground_state": {"method": "r²SCAN", "program": "dft", "energy_above_hull_meV_per_atom": 7, "magnetic_order": "none"}, "notes_on_the_results": {"notes": ["The parameters are for atoms at rest. Velocities are for the γ ray of 73 keV. The splitting has the sign of eQVzz, for the ground level's tabulated quadrupole moment Q of +751 mb (Stone, IAEA, INDC(NDS)-0833, 2021).", "By Löwdin's projections in the DFT code, Ir's d orbitals hold 8.17 electrons, and dxy + dx²−y² − (dxz + dyz)/2 − dz² is +0.06, with z along the axis of Vzz. These counts move charge from anions to cations, so they compare only between sites with like neighbours, and to about 0.03 electron. A positive imbalance makes Vzz more positive, but uneven p orbitals, which aren't counted, often outweigh it.", "The isomer shift is against Ir metal, from the density at the nucleus by a straight line that is fitted to the measured shifts of 7 sites. So few sites make the known error itself unsure, and five of them are complex ions, which we calculated in salts of our own choice."]}, "run_times": {"this_property": ["r²SCAN single point with electric field gradients (8 atoms, 1,960 k-points): 40 s on 16 vCPUs (Intel Xeon).", "r²SCAN single point with electric field gradients on a coarser k-mesh as a check (8 atoms, 968 k-points): 2.4 min on 4 vCPUs (Intel Xeon).", "r²SCAN single point (8 atoms, 432 k-points): 13 s on 16 vCPUs (AMD EPYC).", "Together these used 24 vCPU-minutes."]}}